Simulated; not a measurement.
{"formula": "Ca2ZnAs2", "space_group": "Cmc2_1", "property": "second-order optical susceptibility", "method": {"name": "r²SCAN perturbation theory to third order, for the electrons at low frequency with the ions held", "program": "Our DFT code, with our own scripts for the figures over directions", "known_error": "In our tests on CdTe, ZnGeP₂, GaAs and ZnO, whose gaps in r²SCAN are under 1.5 eV, the largest entries were 1.2, 1.2, 1.35 and 3.2 times those measured with infrared light (ZnO's by Zu et al., arXiv:2304.14532), and a smaller entry was far rougher."}, "notes": ["The response has local fields but no excitons, and keeps r²SCAN's own gap, which is about 1.2 eV on its k-mesh, though a mesh can miss the band edges.", "d is half of χ⁽²⁾, in Voigt's notation with x, y and z along a, b and c. Symmetry, and Kleinman's at low frequency, gives the entries that aren't listed, and all change sign in the inverted crystal.", "A powder's d is Kurtz and Perry's root mean square over orientations, which ignores phase matching. The largest d is a size, without its sign.", "The remaining notes are on the crystal's structure and ground state.", "The gap in r²SCAN is typically 20 to 30% too narrow, by our tests."], "caution": "The crystal's structure or ground state is in some doubt; see the notes after the results.", "structure": {"cell": {"a": 4.188, "b": 15.888, "c": 7.13}, "sites": [["Ca", "4a", 0, 0.0303, 0], ["Ca", "4a", 0, 0.2037, 0.3334], ["Zn", "4a", 0, 0.4063, 0.1542], ["As", "4a", 0, 0.1706, 0.7426], ["As", "4a", 0, 0.4361, 0.7914]], "relaxed_in": "r²SCAN", "starting_structure": "a calculated one, made by putting other elements into a structure from the Materials Project or the Crystallography Open Database and relaxing it with the learned potential PET-OMat"}, "values": {"powder_d_pm_per_V": 13.4, "largest_d_with_pump_and_harmonic_polarised_alike_pm_per_V": 29.9, "light_polarised_for_that_d": "along c", "d_pm_per_V": {"d33": -29.9, "d32": -4.74, "d31": 3.55}, "refractive_indices_for_light_polarised": {"along a": 3.056, "along b": 3.019, "along c": 3.019}, "miller_ratio_pm_per_V": 0.024}, "ground_state": {"method": "r²SCAN", "program": "our DFT code", "energy_above_hull_meV_per_atom": 0, "magnetic_order": "none"}, "notes_on_the_results": {"notes": ["Miller's ratio is the powder's d over the cube of the mean linear susceptibility. The run bounds its own numerical error at 0.34 pm/V in an entry of d.", "The remaining notes are on the crystal's structure and ground state.", "Only estimates put some other structures of this formula higher, so one may still be lower. They rest partly on a stored DFT result in ABINIT's r²SCAN, shifted by a fit to the scale of our DFT code's r²SCAN, and partly on a structure that a learned potential relaxed, and DFT didn't."]}, "run_times": {"this_property": ["Our DFT code, r²SCAN DFPT Raman tensors and χ⁽²⁾ with their ground state (10 atoms, 48 k-points, 750-point k-mesh for the density and further k-points of its own for the field's response): 6.9 min on 16 vCPUs (AMD EPYC)."]}}